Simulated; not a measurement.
{"formula": "LaIrC2", "space_group": "Cc", "property": "electric field gradients and quadrupole couplings", "method": {"name": "r²SCAN", "program": "dft", "known_error": "These runs use's own PAW data, which differ from the ground state's."}, "notes": ["The gradients are for atoms at rest. Vzz is the tensor's principal value of largest size. A coupling is the size of eQVzz/h, for the isotope's tabulated quadrupole moment Q (Stone, IAEA, INDC(NDS)-0833, 2021). A site's number counts its element's sites in the structure's order.", "Spin–orbit coupling is left out, which can move the gradients at and beside Ir. In our tests it moved some heavy elements' by next to nothing, and Bi's in Bi₂Se₃ by over half."], "caution": "Some of these results are doubtful; see the notes after them.", "structure": {"cell": {"a": 5.648, "b": 5.667, "c": 7.794, "beta": 102.37}, "sites": [["La", "4a", 0, 0.0743, 0], ["Ir", "4a", 0.0593, 0.4229, 0.6894], ["C", "4a", 0.3364, 0.1782, 0.7725], ["C", "4a", 0.485, 0.0861, 0.9196]], "relaxed_in": "r²SCAN", "starting_structure": "a guess, made by putting other elements into another crystal's structure, and relaxing or resizing it with learned potentials"}, "values": {"sites": {"La": {"Vzz_1e21_V_per_m2": -4.27, "asymmetry": 0.88, "isotope": "139La", "quadrupole_coupling_size_MHz": 21.3, "highest_NQR_line_MHz": 4.18}, "Ir": {"Vzz_1e21_V_per_m2": 55.8, "asymmetry": 0.21, "Vzz_axis": "at 88° to its shortest bond (to C)", "isotope": "191Ir", "quadrupole_coupling_size_MHz": 1100, "highest_NQR_line_MHz": 554}, "C1": {"Vzz_1e21_V_per_m2": -2.93, "asymmetry": 0.58}, "C2": {"Vzz_1e21_V_per_m2": -3.18, "asymmetry": 0.94}}}, "ground_state": {"method": "r²SCAN", "program": "dft", "energy_above_hull_meV_per_atom": 12, "magnetic_order": "none"}, "notes_on_the_results": {"notes": ["By Löwdin's projections in the DFT code, Ir's d orbitals hold 7.81 electrons, and dxy + dx²−y² − (dxz + dyz)/2 − dz² is −0.48, with z along the axis of Vzz. These counts move charge from anions to cations, so they compare only between sites with like neighbours, and to about 0.03 electron. A positive imbalance makes Vzz more positive, but uneven p orbitals, which aren't counted, often outweigh it.", "The gradient at Ir is less sure than the known error says.", "At La, C1 and C2, a coarser mesh of k-points may change the gradient by up to a quarter, or by 0.04 × 10²¹ V/m² where it is small.", "Where the asymmetry is near 1, Vzz's sign and axis say little.", "The remaining notes are on the crystal's structure and ground state.", "The ground state's bands, in r²SCAN, touch or overlap only slightly, and that functional can close a real gap."]}, "run_times": {"this_property": ["r²SCAN single point with electric field gradients (8 atoms, 3,200 k-points): 6.6 min on 4 vCPUs (Intel Xeon).", "r²SCAN single point with electric field gradients on a coarser k-mesh as a check (8 atoms, 1,536 k-points): 2.5 min on 4 vCPUs (Intel Xeon).", "r²SCAN single point (8 atoms, 720 k-points): 17 s on 16 vCPUs (AMD EPYC).", "Together these used 41 vCPU-minutes."]}}